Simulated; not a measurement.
{"formula": "Sc2Ru3Sn5", "space_group": "I-43m", "property": "band gap", "method": {"name": "HSE06, without phonons or spin–orbit coupling", "program": "dft", "known_error": "In our tests HSE06 closed several narrow gaps, of up to 0.3 eV, and an optical one of 0.75 eV. A zero can also be false where the real crystal has a lower symmetry."}, "values": {"band_gap_eV": 0.0, "band_gap_with_spin_orbit_eV": null}, "structure": {"cell": {"a": 9.323}, "sites": [["Sc", "8c", 0.1877, 0.1877, 0.1877], ["Ru", "12e", 0.3448, 0, 0], ["Sn", "8c", 0.3738, 0.3738, 0.3738], ["Sn", "12d", 0.25, 0.5, 0]], "relaxed_in": "r²SCAN", "starting_structure": "a guess, made by putting other elements into another crystal's structure, and relaxing or resizing it with learned potentials"}, "ground_state": {"method": "r²SCAN", "program": "dft", "energy_above_hull_meV_per_atom": 36, "band_gap_eV": 0.0, "band_gap_with_spin_orbit_eV": 0.0, "magnetic_order": "none"}, "notes_on_the_results": {"notes": ["HSE06 with spin–orbit coupling wasn't run, since so plain a metal would have no gap with it either."]}, "run_times": {"this_property": ["HSE06 single point with band energies (20 atoms, 32 k-points, bands at 3 k-points): 41 s on 16 vCPUs (AMD EPYC)."]}}